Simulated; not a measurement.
{"series": "Knocking Si, kicked with any ligands of its own, off α-quartz SiO₂, along the normal", "what_changes": "the face and its ending, and with them the slab", "about": "These values are gathered from the members' own records, and the series may have further members that aren't given here. A pair of members is compared in the methods that have both. The methods disagree on it if two put it in opposite orders, each by more than any stated margin, and it's otherwise too close to tell if one is within that margin. Signs are counted likewise. A percentage is null where the mean size is within the margin. Agreement between methods doesn't show that they're right.", "quantities": [{"quantity": "the least kick that takes it off, in eV", "methods_and_checks": ["Molecular dynamics in r²SCAN in VASP, on few k-points, with each threshold found to within 3%. Where surfaces are compared, each has one site, chosen for its few bonds to the host, and beside a foreign atom if any is. It needn't be the easiest site. A group's atoms all get the same velocity, and the threshold for a recoil of just one of them could be quite different. A sample was searched again in other functionals. Three thresholds in r²SCAN were checked against electron-beam damage. A threshold's largest part is the energy to free an atom, which was checked by 24 elements' cohesive energies, without zero-point or spin–orbit terms. In r²SCAN those are a mean of 0.36 eV (6%) off, and the differences between elements 0.51 eV (25%), of which 94% have the right sign. The three thresholds meet the marks that were set beforehand, and those differences miss theirs, of 20%. Neither check has a surface of this sort, so it's unchecked."], "members": [{"member": "bare α-quartz SiO₂(0001), closed by siloxane bridges: Si from atom 63, with 4 bonds to O", "r²SCAN": 25.6}, {"member": "α-quartz SiO₂(0001) with 9.7 F per nm²: SiF₂ from atom 84, with 2 bonds to O", "note": "SiF₂O leaves. Its own record lists doubts.", "r²SCAN": 17.4}, {"member": "α-quartz SiO₂(0001) with 9.7 geminal silanols per nm²: Si(OH)₂ from atom 84, with 2 bonds to O", "note": "SiO(OH)₂ leaves. Its own record lists doubts.", "r²SCAN": 16.6}, {"member": "α-quartz SiO₂(10-10) with 7.6 vicinal silanols per nm²: Si(OH) from atom 70, with 3 bonds to O", "note": "SiO(OH) leaves.", "r²SCAN": 25.4}]}, {"quantity": "the frozen removal energy, in eV", "methods_and_checks": ["In VASP, on few k-points. The energy to take the kicked atoms far away with every atom frozen, theirs and the slab's, as single points on the r²SCAN structure. The slab and the free atoms are each neutral, and each the lowest that a few starting spins led to. The other methods start from r²SCAN's electronic states, and only rVV10 has long-range dispersion. Nothing relaxes, so it's more than a desorption energy. It can't be measured."], "members": [{"member": "bare α-quartz SiO₂(0001), closed by siloxane bridges: Si from atom 63, with 4 bonds to O", "r²SCAN": 20.8, "r²SCAN+rVV10": 20.95, "PBEsol": 21.22, "RPBE": 19.32, "HSE06": 20.78}, {"member": "α-quartz SiO₂(0001) with 9.7 F per nm²: SiF₂ from atom 84, with 2 bonds to O", "note": "Its own record lists doubts.", "r²SCAN": 10.53, "r²SCAN+rVV10": 10.78, "PBEsol": 10.45, "RPBE": 9.26, "HSE06": 10.26}, {"member": "α-quartz SiO₂(0001) with 9.7 geminal silanols per nm²: Si(OH)₂ from atom 84, with 2 bonds to O", "note": "Its own record lists doubts.", "r²SCAN": 11.96, "r²SCAN+rVV10": 12.28, "PBEsol": 11.95, "RPBE": 10.3, "HSE06": 11.65}, {"member": "α-quartz SiO₂(10-10) with 7.6 vicinal silanols per nm²: Si(OH) from atom 70, with 3 bonds to O", "r²SCAN": 16.47, "r²SCAN+rVV10": 16.71, "PBEsol": 16.63, "RPBE": 14.86, "HSE06": 16.29}], "agreement": {"margin": 0.1, "all methods": {"on_each_member's_sign": {"agree": 4, "disagree": 0}, "on_each_pair's_order": {"agree": 6, "disagree": 0}}, "r²SCAN+rVV10 against r²SCAN": {"on_each_member's_sign": {"agree": 4, "disagree": 0}, "on_each_pair's_order": {"agree": 6, "disagree": 0}, "mean_difference": 0.24, "mean_absolute_difference_as_percent_of_the_mean_size": 1.6, "mean_absolute_difference_in_changes_between_members_as_percent_of_their_mean_size": 1.5}, "PBEsol against r²SCAN": {"on_each_member's_sign": {"agree": 4, "disagree": 0}, "on_each_pair's_order": {"agree": 6, "disagree": 0}, "mean_difference": 0.122, "mean_absolute_difference_as_percent_of_the_mean_size": 1.1, "mean_absolute_difference_in_changes_between_members_as_percent_of_their_mean_size": 4.7}, "RPBE against r²SCAN": {"on_each_member's_sign": {"agree": 4, "disagree": 0}, "on_each_pair's_order": {"agree": 6, "disagree": 0}, "mean_difference": -1.5, "mean_absolute_difference_as_percent_of_the_mean_size": 10.1, "mean_absolute_difference_in_changes_between_members_as_percent_of_their_mean_size": 3.7}, "HSE06 against r²SCAN": {"on_each_member's_sign": {"agree": 4, "disagree": 0}, "on_each_pair's_order": {"agree": 6, "disagree": 0}, "mean_difference": -0.195, "mean_absolute_difference_as_percent_of_the_mean_size": 1.3, "mean_absolute_difference_in_changes_between_members_as_percent_of_their_mean_size": 2.7}}}]}